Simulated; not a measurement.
{"formula": "Zr2Ni9Ge", "space_group": "P4/mmm", "property": "plasma frequency and Fermi velocity", "method": {"name": "r²SCAN", "program": "The DFT code and BoltzTraP2 26.3.1", "known_error": "In our tests on 28 metals, its plasma frequencies missed the measured ones by 13% in the median and were mostly too high, most of all in the magnets Fe and FeSn, at 1.7 and 2.6 times the measured."}, "notes": ["BoltzTraP2 interpolated the bands from 355 irreducible k-points. The sums over the Fermi surface are at 300 K, without spin–orbit coupling. The plasma frequency is Drude's, unscreened. All electrons are taken to have one mean free path λ, which isn't calculated. Correlations that make electrons heavier are left out."], "structure": {"cell": {"a": 3.68, "c": 10.82}, "sites": [["Zr", "2g", 0, 0, 0.327], ["Ni", "1c", 0.5, 0.5, 0], ["Ni", "2e", 0, 0.5, 0.5], ["Ni", "2h", 0.5, 0.5, 0.3256], ["Ni", "4i", 0, 0.5, 0.1533], ["Ge", "1a", 0, 0, 0]], "relaxed_in": "r²SCAN", "starting_structure": "a calculated one from the Alexandria database"}, "values": {"plasma_frequency_eV": 2.11, "rms_fermi_velocity_1e5_m_per_s": 3.58, "resistivity_times_mean_free_path_1e-16_ohm_m2": 40.8, "lowest_plasma_frequency_eV": 1.62, "highest_plasma_frequency_eV": 2.32, "resistivity_times_mean_free_path_along_best_axis_1e-16_ohm_m2": 32.5, "resistivity_times_mean_free_path_along_worst_axis_1e-16_ohm_m2": 83.2}, "ground_state": {"method": "r²SCAN", "program": "dft", "energy_above_hull_meV_per_atom": 32, "magnetic_order": "none"}, "notes_on_the_results": {"notes": ["The plasma frequency is 2.32 eV in the ab plane and 1.62 along c, with a root mean square of 2.11. On their own k-mesh, these sums have 0.16 states per eV and atom at the Fermi level.", "The resistivity times λ is 32.5 × 10⁻¹⁶ Ω m² in the ab plane and 83.2 along c, with a harmonic mean of 40.8."]}, "run_times": {"this_property": ["r²SCAN single point with band energies (12 atoms, 324 k-points, bands at 60 k-points): 29 s on 4 vCPUs (Intel Xeon).", "r²SCAN single point with band energies, 4 runs (12 atoms, 324 k-points): from 11 s (bands at 355 k-points) to 28 s (bands at 320 k-points) on 16 vCPUs (Intel Xeon), summing to 71 s.", "BoltzTraP2, band interpolation and Boltzmann transport, 3 runs (12 atoms, 9 bands): from 3 s (60 irreducible k-points) to 4 s (355 irreducible k-points) on 4 vCPUs (Intel Xeon), summing to 11 s.", "Together these used 22 vCPU-minutes."]}}